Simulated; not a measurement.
{"formula": "La3Au3Zn8", "space_group": "Immm", "property": "electric field gradients and quadrupole couplings", "method": {"name": "r²SCAN", "program": "dft", "known_error": "These runs use's own PAW data, which differ from the ground state's."}, "notes": ["The gradients are for atoms at rest. Vzz is the tensor's principal value of largest size. A coupling is the size of eQVzz/h, for the isotope's tabulated quadrupole moment Q (Stone, IAEA, INDC(NDS)-0833, 2021). A site's number counts its element's sites in the structure's order.", "Spin–orbit coupling is left out, which can move the gradients at and beside Au. In our tests it moved some heavy elements' by next to nothing, and Bi's in Bi₂Se₃ by over half."], "caution": "Some of these results are doubtful; see the notes after them.", "values": {"sites": {"La1": {"Vzz_1e21_V_per_m2": 1.23, "asymmetry": 0.91, "isotope": "139La", "quadrupole_coupling_size_MHz": 6.15, "highest_NQR_line_MHz": 1.2}, "La2": {"Vzz_1e21_V_per_m2": -9.01, "asymmetry": 0.55, "isotope": "139La", "quadrupole_coupling_size_MHz": 44.9, "highest_NQR_line_MHz": 9.31}, "Au1": {"Vzz_1e21_V_per_m2": -20.4, "asymmetry": 0.75, "Vzz_axis": "along c", "isotope": "197Au", "quadrupole_coupling_size_MHz": 270, "highest_NQR_line_MHz": 147}, "Au2": {"Vzz_1e21_V_per_m2": 24.3, "asymmetry": 0.88, "Vzz_axis": "along b", "isotope": "197Au", "quadrupole_coupling_size_MHz": 321, "highest_NQR_line_MHz": 180}, "Zn1": {"Vzz_1e21_V_per_m2": 3.01, "asymmetry": 0.25, "isotope": "67Zn", "quadrupole_coupling_size_MHz": 8.89, "highest_NQR_line_MHz": 2.64}, "Zn2": {"Vzz_1e21_V_per_m2": -4.24, "asymmetry": 0.35, "isotope": "67Zn", "quadrupole_coupling_size_MHz": 12.5, "highest_NQR_line_MHz": 3.66}}}, "structure": {"cell": {"a": 4.471, "b": 9.252, "c": 13.331}, "sites": [["La", "2a", 0, 0, 0], ["La", "4i", 0, 0, 0.3116], ["Au", "2d", 0.5, 0, 0.5], ["Au", "4h", 0, 0.2334, 0.5], ["Zn", "8l", 0, 0.2791, 0.1316], ["Zn", "8l", 0, 0.3606, 0.3243]], "relaxed_in": "r²SCAN", "starting_structure": "a calculated one from the Alexandria database"}, "ground_state": {"method": "r²SCAN", "program": "dft", "energy_above_hull_meV_per_atom": 50, "magnetic_order": "none"}, "notes_on_the_results": {"notes": ["By Löwdin's projections in the DFT code, Au1's d orbitals hold 9.70 electrons, and dxy + dx²−y² − (dxz + dyz)/2 − dz² is +0.04, with z along the axis of Vzz; Au2's d orbitals hold 9.69 electrons, and dxy + dx²−y² − (dxz + dyz)/2 − dz² is 0.00, with z along the axis of Vzz. These counts move charge from anions to cations, so they compare only between sites with like neighbours, and to about 0.03 electron. A positive imbalance makes Vzz more positive, but uneven p orbitals, which aren't counted, often outweigh it.", "The gradient at Au1 and Au2 is less sure than the known error says. Those of linear gold(I) were 11 to 38% too small, and those of square-planar gold(III) up to 1.9 mm/s off, most of all where the measured one is near zero.", "At La1, La2, Zn1 and Zn2, a coarser mesh of k-points may change the gradient by up to a quarter, or by 0.04 × 10²¹ V/m² where it is small.", "Where the asymmetry is near 1, Vzz's sign and axis say little.", "The remaining notes are on the crystal's structure and ground state.", "Another structure of this formula, one from Alexandria in space group C2/m, lies 36 meV per atom below the crystal."]}, "run_times": {"this_property": ["r²SCAN single point with electric field gradients (14 atoms, 675 k-points): 1.9 min on 4 vCPUs (Intel Xeon).", "r²SCAN single point with electric field gradients on a coarser k-mesh as a check (14 atoms, 324 k-points): 80 s on 4 vCPUs (Intel Xeon).", "r²SCAN single point (14 atoms, 324 k-points): 32 s on 16 vCPUs (Intel Xeon).", "Together these used 21 vCPU-minutes."]}}